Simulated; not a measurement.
{"formula": "BaIn2Se4", "space_group": "I422", "property": "relaxed structure and formation energy", "method": {"name": "r²SCAN+rVV10", "program": "dft"}, "notes": ["A learned potential took the relaxation's first steps, and DFT finished it. No distortion of lower symmetry was looked for, except any that an order of spins or orbitals brings, so the crystal may be unstable against one.", "The hull is built from a list of measured and predicted phases of these elements, in the same method. Most of those were relaxed by a learned potential and then loosely by DFT, which in a few left the potential's cell as it was.", "The formation energy is relative to bcc Ba, fcc In and trigonal Se.", "The gap in r²SCAN+rVV10 is typically 20 to 30% too narrow, by our tests."], "values": {"formation_energy_eV_per_atom": -1.224, "energy_above_hull_meV_per_atom": 28, "cohesive_energy_eV_per_atom": 3.84, "band_gap_eV": 2.37, "gap_is_direct": false, "least_direct_gap_eV": 2.43, "density_g_per_cm3": 5.23, "volume_Å3_per_atom": 30.96, "magnetic_order": "none", "dimensions_of_bonding": 3, "is_polar": false, "nearest_neighbours_Å": {"In–Se": 2.61, "Ba–Se": 3.41}, "neighbours": {"Ba": "8 Se at 3.41 Å", "In": "4 Se at 2.61 Å [InSe₄ tetrahedron, angles 100 to 114°]", "Se": "2 In at 2.61 Å (80° apart) and 2 Ba at 3.41 Å"}, "shortest_distances_of_other_pairs_Å": {"In–In": 3.36}, "lowest_mixture_of_other_formulas": [{"formula": "Ba2In2Se5", "space_group": "Pbca", "share_of_atoms": 0.643, "formation_energy_eV_per_atom": -1.519, "structure_is_from": "the Materials Project"}, {"formula": "In2Se3", "space_group": "I4_1/amd", "share_of_atoms": 0.357, "formation_energy_eV_per_atom": -0.674, "structure_is_by_analogy": true}], "energy_above_that_mixture_meV_per_atom": -7}, "measured": ["Measured on BaIn2Se4 (Fddd): band gap 2.62 eV (single crystal, 11 K, optical energy gap)."], "structure": {"cell": {"a": 8.036, "c": 6.711}, "sites": [["Ba", "2a", 0, 0, 0], ["In", "4c", 0, 0.5, 0], ["Se", "8j", 0.1755, 0.6755, 0.25]], "relaxed_in": "r²SCAN+rVV10", "before_relaxation": {"source": "a calculated one from the Alexandria database", "space_group": "I422", "cell": {"a": 8.203, "c": 6.798}, "sites": [["Ba", "2a", 0, 0, 0], ["In", "4c", 0, 0.5, 0], ["Se", "8j", 0.1738, 0.6738, 0.25]]}}, "notes_on_the_results": {"notes": ["Through its 8 Se, Ba shares edges with 4 In, and corners with 8 Ba and 8 In. Through its 4 Se, In shares edges with 2 Ba and 2 In, and corners with 4 Ba.", "The crystal lies 28 meV per atom above another structure of this formula, one from the Materials Project in space group Fddd. That structure has a formation energy of −1.252 eV per atom and 31.3 Å³ per atom, and is listed with 56 atoms in its primitive cell. On its own mesh of k-points, that structure's gap is 2.2 eV in r²SCAN+rVV10. The Materials Project or the COD lists a sample in that space group.", "No moments survive from a start with parallel spins.", "The band gap is indirect, from a point near k = (0.18, 0.18, 0) to a point near k = (0, 0, 0.5). The least direct gap lies at Γ. Here k is in the reciprocal axes of the conventional cell."], "on_the_method": {"known_error": "On compounds with a large volume per atom in our tests, it missed measured formation enthalpies by 0.06 eV per atom and volumes by 1.7% on average. Its competing phases and elements may have used any of our builds. Put on one zero, their energies agreed within 0.13 meV per atom in nine of ten, but about one magnetic run in fifty ended in another state."}}, "run_times": {"relaxation_and_ground_state": ["The learned potential PET-MAD, first guess at the structure, which DFT may not use (7 atoms): 11 s on 4 vCPUs (AMD EPYC).", "r²SCAN+rVV10 single point, 2 runs (7 atoms): 10 s (45 k-points, spin-polarised) and 10 s (192 k-points) on 4 vCPUs (AMD EPYC).", "r²SCAN+rVV10 relaxation (7 atoms, 45 k-points, 6 steps): 13 s on 4 vCPUs (AMD EPYC).", "r²SCAN+rVV10 single point with band energies, 3 runs (7 atoms, 45 k-points): from 7 s (bands at 7 k-points) to 11 s (bands at 36 k-points) on 4 vCPUs (AMD EPYC), summing to 27 s.", "Together these used 4.7 vCPU-minutes."]}}